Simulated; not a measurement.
{"title": "A matched pair for the selective deposition of Ru: RuO₄, with triazole as the inhibitor, on TiN(100) and on Si₃N₄", "precursor": "RuO₄ [ruthenium tetroxide]", "inhibitor": "triazole [1,2,4-triazole]", "co-reactant": "H₂ [hydrogen]", "series": ["Selective deposition: RuO₄ [ruthenium tetroxide], after each inhibitor, on two surfaces. The first is bare TiN(100), and the second is amorphous Si₃N₄ with 4.3 NH₂ and 4.3 NH per nm²"], "method": "Plane-wave PAW DFT, on periodic slabs. Learned potentials quenched any glass and proposed the poses and paths, and r²SCAN+rVV10 refined the lowest, so it gives the structures, bond lengths and charges. The other functionals' energies are single points on those structures, with hybrids only where the slab has a gap. A lower pose or path may exist, and only a few sorts of first reaction were searched. On a layer those were up to three sorts at what is left of the surface, and one attack on the inhibitor.", "known_errors": "Such calculations failed our test of whether they predict a measured selectivity. A kinetic rule, which we fixed beforehand, turned their energies into a call of growth on one surface, on the other, or with no selectivity. It was right for 22 of 50 published cases (44%), where always saying “no selectivity” is right for 25. Of the 25 selective cases it got 6 and had 3 backwards, and it called 9 of the other 25 selective. Where all the functionals agreed it was right for 19 of 38. On 24 further cases it got 11, as does that same guess. This tests the slabs, the energies and that rule together, and says nothing of any one energy's accuracy. The simpler comparisons of rates that are given here weren't tested themselves, and neither they nor the methods' agreement should be read as a forecast of whether or where a film grows. Each surface is one small, ideal patch, which is taken to stay as it is. A rate is that of the most reactive site that was found, however scarce, so a face with few such sites can seem as reactive as one with many. Steps, grain boundaries, dirt, later reactions, the precursor's decomposition in the gas and the growth of nuclei are left out, so a ratio of first steps' rates isn't a film's selectivity. This method's transition states missed our check against measurements: r²SCAN+rVV10 put 18 of 19, mostly of small molecules on silicon and metals, lower against the gas than experiments do, and was off by 0.38 eV on average (76% of their mean size, or 3.7 decades in a rate at 250 °C), and rev-vdW-DF2 by 0.30 eV (59%). A second check judged r²SCAN+rVV10's mean errors by pass marks that we fixed beforehand. Its measurements are mostly of small molecules, and its desorptions mostly of weakly bound ones, near 200 K. The 55 free-energy barriers to desorption from metals were 22% off, mostly too high, which passes, but is no better than guessing one value for all (rev-vdW-DF2 was 30% off, mostly too low, and misses). Without Au and Ag r²SCAN+rVV10's error is 32%, which would miss. The 31 on bare oxides and graphite were 18% off, which passes (rev-vdW-DF2 was 29% off, and misses). The 20 prefactors of desorption were 1.5 decades off, mostly too high, which only just passes, but is no better than guessing one value for all. The 16 free-energy barriers to a first reaction on metals were 26% off, mostly too low, which misses (rev-vdW-DF2 was 26% off, mostly too low, and misses). The 14 free-energy barriers to a layer's decomposition on metals were 51% off, mostly too high, which misses, and is no better than guessing one value for all (rev-vdW-DF2 was 50% off, and misses). The worst was four times too high, in a perfect layer that left its fragments no free site, and 3 more layers gave no value. The 10 chances that a precursor reacts at a collision were 4.2 decades off, too high in 8, which misses, and is no better than guessing one value for all (rev-vdW-DF2 was 4.0 decades off, too high in 8, and misses). About half of those references are our estimates from the dose that saturates a face, whereas the calculation is for its best site. The 12 chances that H₂ or CH₄ reacts at a collision with a metal were 1.6 decades off, too high in 12, which passes (rev-vdW-DF2 was 1.0 decades off, too high in 10, and passes). The 43 full layers' densities were 27% off, which misses. On metals the outcome was right for 42 of 43 molecules that react on heating, and 18 of 27 that leave whole, which misses. Another 5 of its slowest cases hadn't ended. No rate was checked for a precursor of Mo, Ru or Hf, on a native oxide, or for any precursor on a layer. The Si₃N₄ slab isn't in its lowest form. The values here count from the slab as it was prepared, unless they say otherwise.", "definitions": "Energies are electronic ones, in eV, with no zero-point term. A binding energy, a top and a reaction energy count from the surface and the molecule apart, and are negative where they lie lower. A reaction's top is its highest saddle, or what stands in for one, and its products may lie higher still. Its barrier is that top above the whole molecule's bound state, as it's given. No barrier was searched between that state and the gas or a path's start, so the desorption barrier is taken as the binding's size. A reaction's values are those of the site where its path was followed, and its product may lie lower at another. A table of the fastest reaction's rates takes each method's own fastest at each temperature. But on a layer each reaction's way in from the gas was followed too, and gives the top where it's the harder step. A layer's loss counts from the intact layer, with any co-reactant apart. It's that of one of the better-held molecules, so a weaker one may go sooner, and the last ones later. A method that has no value for it is given r²SCAN+rVV10's in the fates. Those and the uptakes are a freshly dosed layer's, before any co-reactant. A star marks what is bound to the surface, and ·H a molecule or ligand that has taken up a hydrogen.", "rates": {"about": "Rates are by transition-state theory, from each named method's energies on r²SCAN+rVV10's structures, with a value for each temperature. The spread is the range of the methods' logarithms. rev-vdW-DF2 and optB88-vdW are close kin, so their agreement shows little. Gases are ideal, with their translation, rigid rotation, symmetry number and spin. Calculated vibrations are r²SCAN+rVV10's harmonic ones, of the whole molecule and of the surface's light atoms that it engages. A small imaginary one counts as real, and any under 50 cm⁻¹ is raised to that. Vibrations from the clean face are r²SCAN+rVV10's harmonic ones for the same sort of state without the inhibitor, so they leave out any entropy that crowding takes. Estimated vibrations come from a rule of ours, which turns a gas's rigid motions into soft vibrations and is fitted to calculated ones, so their prefactors are only typical ones. On 919 calculated states, most of them outside that fit, it misses the free energy's thermal part by 12% on average (about 13-fold in a rate at 280 °C), and by far more with bulky ligands, so it's shifted to match a like calculated state where there is one. Every site is taken to cover 0.2 nm², to match the calculated one, to ignore its neighbours and to trap each molecule that strikes it while it's empty. Desorption follows from that by detailed balance. “At once” marks a constant over kT/h, about 10¹³ s⁻¹, where this theory fails and no spread is given. A reaction's rate is how fast an unreacted site is converted for good, if that were its only reaction. A product can fall back until its by-product leaves, or until a further step uses it up, which is assumed to take a second. Only the time that a site spends unreacted is counted, so a rate can exceed that step's. A layer's group that leaves as a molecule counts as lost only once it's in the gas. An H atom that splits off an arriving molecule on a metal is assumed not to return. The rate includes the wait for a molecule, so it can't exceed the collisions, and methods that all reach that limit may still differ on the barrier. Tunnelling, other conformers and a weakly bound molecule's free gliding are left out, so the spread isn't the whole error. These are single steps on an ideal face, and not rates of growth.", "celsius": [150, 250, 350], "pressures_Pa": {"precursor": 10, "inhibitor": 100, "co-reactant": 100}}, "surfaces": {"TiN(100)": {"is": "bare TiN(100)", "work_function_eV": {"r²SCAN+rVV10": 2.79}}, "Si₃N₄": {"is": "amorphous Si₃N₄ with 4.3 NH₂ and 4.3 NH per nm²", "note": "This is one patch of 1.2 nm² of one glass, whose sites differ from each other and from other patches'. Its top has tetrahedra that share an edge, which may be unusually reactive.", "slab's_band_edges_from_the_vacuum_eV": {"r²SCAN+rVV10": {"highest_filled": -4.53, "lowest_empty": -0.76}, "HSE06-D3(BJ)": {"highest_filled": -5.15, "lowest_empty": -0.75}}}}, "precursor_on_the_clean_surfaces": {"TiN(100)": {"doubts": ["Some of these results are doubtful; see the notes after them."], "whole_molecule": {"held_by": "4 bonds between its O and the face's Ti and 1 bond between its Ru and the face's N", "shortest_distances_Å": {"its O to the face's Ti": 1.73, "its Ru to the face's N": 1.98}, "its_most_stretched_bond": "Ru–O, by 22%", "bader_charge_of_the_bound_molecule_e": -2.63, "binding_energy_eV": {"r²SCAN+rVV10": -8.75, "rev-vdW-DF2": -7.29, "optB88-vdW": -7.72, "spread": "1.46 eV (17%)"}, "vibrations": "calculated", "desorption": {"log10_rate_constant_per_second": {"r²SCAN+rVV10": [-85.8, -66.1, -52.7], "rev-vdW-DF2": [-68.4, -51.9, -40.8], "optB88-vdW": [-73.5, -56.1, -44.3], "spread": [17.4, 14.2, 11.9]}}}, "fastest_reaction_by_r²SCAN+rVV10_at_250_C": {"equation": "RuO₄ → RuO₂* + O* + O*, in which further bonds part too", "doubts": ["Some of these results are doubtful; see the notes after them."], "sort": "scission of its Ru–O bond", "lengths_at_its_top_Å": {"Ru–O, parting": 2.93}, "bader_charge_of_the_gas's_atoms_at_its_end_e": -3.13, "reaction_energy_eV": {"r²SCAN+rVV10": -7.85, "rev-vdW-DF2": -6.43, "optB88-vdW": -6.95, "spread": "1.42 eV (18%)"}, "vibrations": "calculated", "notes_on_the_results": {"doubts": ["By r²SCAN+rVV10 at 250 °C its product mostly falls back, so its rate rests on the assumed further step, and would be higher if that is quicker.", "One of its bonds parts where no saddle was located, so its saddle is that of another stage.", "Bonds other than its own changed too, and the energies include that."]}}, "notes_on_the_results": {"doubts": ["The bound molecule has a bond far longer than in the gas (Ru–O, by 22%), so it's only loosely called whole."]}}, "Si₃N₄": {"doubts": ["Some of these results are doubtful; see the notes after them."], "whole_molecule": {"held_by": "2 bonds between its O and the face's Si and 2 bonds between its Ru and the face's N", "shortest_distances_Å": {"its O to the face's Si": 1.71, "its Ru to the face's N": 2.25}, "its_most_stretched_bond": "Ru–O, by 12%", "bader_charge_of_the_bound_molecule_e": -1.37, "binding_energy_eV": {"r²SCAN+rVV10": -1.02, "rev-vdW-DF2": -0.7, "optB88-vdW": -0.89, "HSE06-D3(BJ)": -0.78, "spread": "0.32 eV (31%)"}, "vibrations": "calculated", "desorption": {"log10_rate_constant_per_second": {"r²SCAN+rVV10": [6.9, 9.0, 10.4], "rev-vdW-DF2": [10.8, 12.2, 13.1], "optB88-vdW": [8.5, 10.3, 11.5], "HSE06-D3(BJ)": [9.8, 11.4, 12.4], "spread": [3.9, 3.2, 2.7]}}}, "fastest_reaction_by_r²SCAN+rVV10_at_250_C": {"equation": "RuO₄ → RuO₄*, with new covalent bonds", "doubts": ["Some of these results are doubtful; see the notes after them."], "sort": "a reaction in which the face's Si–N bond parts", "lengths_at_its_top_Å": {"Si–N, parting": 2.58, "O–N, forming": 2.94, "O–Si, forming": 3.66}, "bader_charge_of_the_gas's_atoms_at_its_end_e": -1.26, "reaction_energy_eV": {"r²SCAN+rVV10": -1.44, "rev-vdW-DF2": -0.91, "optB88-vdW": -1.12, "HSE06-D3(BJ)": -1.99, "spread": "1.08 eV (75%)"}, "vibrations": "calculated and estimated", "notes_on_the_results": {"doubts": ["Its top has no imaginary vibration among the atoms that were moved, so it's very flat, or needs more of the face to move.", "Its reaction energy is that of a lower form of the product, to which no way was calculated."]}}, "other_reactions": [{"equation": "N–H* + RuO₄ → N–RuO₃(OH)*", "doubts": ["Some of these results are doubtful; see the notes after them."], "r²SCAN+rVV10": {"reaction_energy_eV": -0.33}, "notes_on_the_results": {"doubts": ["At 250 °C its product mostly falls back.", "The total spin changes on its way, and that crossing wasn't calculated.", "A path with a saddle 0.94 eV lower was passed over, for its poorer product or its other stages."]}}], "notes_on_the_results": {"doubts": ["In r²SCAN+rVV10 both the bound molecule and the face have gained spin, so an electron has probably moved between them, and the binding includes that.", "D3's coefficients for Ru switch near these structures, by a step of about 0.11 eV for each such atom, so HSE06-D3(BJ)'s values are less sure.", "The program warned of the electronic state or energy of the bound molecule (changed order)."]}}}, "inhibitor_on_the_clean_surfaces": {"TiN(100)": {"whole_molecule": {"held_by": "1 bond between its N and the face's Ti and 1 hydrogen bond between its H and the face's N", "shortest_distances_Å": {"its N to the face's Ti": 2.24, "its H to the face's N": 2.14}, "bader_charge_of_the_bound_molecule_e": -0.03, "binding_energy_eV": {"r²SCAN+rVV10": -1.15, "rev-vdW-DF2": -1.03, "optB88-vdW": -1.11, "spread": "0.12 eV (10%)"}, "vibrations": "calculated", "desorption": {"log10_prefactor_per_second_at_250_C": 16.9, "log10_rate_constant_per_second": {"r²SCAN+rVV10": [4.4, 6.8, 8.4], "rev-vdW-DF2": [5.8, 7.9, 9.4], "optB88-vdW": [4.9, 7.2, 8.7], "spread": [1.4, 1.1, 1.0]}}}, "fastest_reaction_by_r²SCAN+rVV10_at_250_C": {"equation": "triazole → C₂H₂N₃* + H*, by N–H scission, with the H going to the face's N", "doubts": ["Some of these results are doubtful; see the notes after them."], "sort": "scission of its N–H bond at the face's N", "lengths_at_its_top_Å": {"N–H, parting": 1.29, "H–N, forming": 1.3}, "bader_charge_of_the_gas's_atoms_at_its_end_e": -0.37, "vibrations": "calculated", "log10_prefactor_per_second_at_250_C": 12.9, "notes_on_the_results": {"doubts": ["By r²SCAN+rVV10 at 250 °C its H could return within a second, so its rate holds only if that H is carried off.", "Its reaction energy is that of a lower form of the product, to which no way was calculated."]}}, "other_reactions": [{"equation": "triazole → C₂H₂N₃* + H*, by N–H scission, on the face's metal atoms"}, {"equation": "triazole → C₂H₃N₃*, with its ring open"}]}, "Si₃N₄": {"whole_molecule": {"held_by": "1 hydrogen bond between its H and the face's N and 2 hydrogen bonds between its N and the face's H", "shortest_distances_Å": {"its H to the face's N": 1.88, "its N to the face's H": 2.15}, "its_most_stretched_bond": "N–H, by 3%", "bader_charge_of_the_bound_molecule_e": -0.04, "binding_energy_eV": {"r²SCAN+rVV10": -1.09, "rev-vdW-DF2": -1.03, "optB88-vdW": -1.14, "HSE06-D3(BJ)": -1.12, "ωB97M-V": -1.11, "spread": "0.11 eV (10%)"}, "vibrations": "calculated", "desorption": {"log10_prefactor_per_second_at_250_C": 17.2, "log10_rate_constant_per_second": {"r²SCAN+rVV10": [5.4, 7.7, 9.2], "rev-vdW-DF2": [6.2, 8.3, 9.7], "optB88-vdW": [4.8, 7.2, 8.8], "HSE06-D3(BJ)": [5.0, 7.3, 8.9], "ωB97M-V": [5.1, 7.5, 9.0], "spread": [1.4, 1.1, 0.9]}}}, "fastest_reaction_by_r²SCAN+rVV10_at_250_C": {"equation": "NH₂* + triazole → C₂H₂N₃* + NH₃", "doubts": ["Some of these results are doubtful; see the notes after them."], "sort": "condensation of its N–H with the face's N–H group", "lengths_at_its_top_Å": {"N–H, parting": 2.97, "H–N, forming": 1.01, "Si–N, forming": 1.86}, "desorption_barrier_of_the_by_product_eV": {"r²SCAN+rVV10": 0.46, "rev-vdW-DF2": 0.43, "optB88-vdW": 0.48, "HSE06-D3(BJ)": 0.46, "ωB97M-V": 0.48, "spread": "0.05 eV (11%)"}, "vibrations": "calculated", "log10_prefactor_per_second_at_250_C": 12.4, "notes_on_the_results": {"doubts": ["Another proposed path, which might be lower, came to nothing in DFT."]}}, "other_reactions": [{"equation": "triazole → C₂H₂N₃* + H*, by N–H scission, opening one of the face's Si–N bonds", "doubts": ["Some of these results are doubtful; see the notes after them."], "notes_on_the_results": {"doubts": ["At 250 °C its product mostly falls back.", "Its top has no imaginary vibration among the atoms that were moved, so it's very flat, or needs more of the face to move.", "A path with a saddle 0.12 eV lower was passed over, for its poorer product or its other stages."]}}]}}, "inhibitor_layers": {"TiN(100)": {"form": "a layer of C₂H₂N₃ from triazole, held by N–Ti bonds (triazole → C₂H₂N₃* + ½ H₂)", "molecules_in_the_cell": 10, "molecules_per_nm2": 5.6, "height_Å": 4.1, "bonds_to_the_face": {"N–Ti": {"for_each_molecule": 2.0, "mean_Å": 2.17}}, "share_of_the_face_hidden_from_above": 0.94, "widest_opening_from_above_Å": 1.1, "widest_opening_with_one_missing_Å": 1.8, "energy_of_adding_the_first_eV": {"r²SCAN+rVV10": -2.02, "rev-vdW-DF2": -1.78, "optB88-vdW": -1.92, "spread": "0.24 eV (12%)"}, "loss_by_H₂": {"equation": "C₂H₂N₃* + H₂ → triazole + H*", "doubts": ["Some of these results are doubtful; see the notes after them."], "note": "In r²SCAN+rVV10 its top is crossed far faster than this, and the rate is set by the escape of what leaves.", "reaction_energy_with_the_by_product_adsorbed_eV": {"r²SCAN+rVV10": 0.7, "rev-vdW-DF2": 0.77, "optB88-vdW": 0.8, "spread": "0.10 eV (14%)"}, "reaction_energy_with_the_by_product_in_the_gas_eV": {"r²SCAN+rVV10": 2.0, "rev-vdW-DF2": 1.84, "optB88-vdW": 2.01, "spread": "0.17 eV (8%)"}, "vibrations": "calculated", "log10_rate_per_molecule_per_second": {"r²SCAN+rVV10": [-15.3, -10.7, -7.5], "rev-vdW-DF2": [-13.4, -9.1, -6.3], "optB88-vdW": [-15.5, -10.8, -7.7], "spread": [2.1, 1.7, 1.4]}, "notes_on_the_results": {"doubts": ["The layer is crowded, in that its weakest molecule gains 0.5 eV less than a lone one in r²SCAN+rVV10. Any one molecule's loss can relieve that, so a fast loss may only thin the layer."]}}}, "Si₃N₄": {"form": "a layer of C₂H₂N₃ from triazole, held by N–Si bonds, in place of some of the face's NH₂ (triazole + NH₂* → C₂H₂N₃* + NH₃)", "molecules_in_the_cell": 4, "molecules_per_nm2": 3.4, "height_Å": 2.7, "bonds_to_the_face": {"N–Si": {"for_each_molecule": 1.0, "mean_Å": 1.78}}, "hydrogen_bonds": {"the face's N–H to its N": {"for_each_molecule": 1.2, "mean_Å": 2.07}}, "share_of_the_face_hidden_from_above": 0.63, "widest_opening_from_above_Å": 3.5, "widest_opening_with_one_missing_Å": 4.9, "face's_protons_left_in_the_cell": {"N–H": 7}, "energy_of_adding_the_first_eV": {"r²SCAN+rVV10": -0.5, "rev-vdW-DF2": -0.5, "optB88-vdW": -0.57, "HSE06-D3(BJ)": -0.56, "ωB97M-V": -0.54, "spread": "0.07 eV (14%)"}, "loss_by_heat": {"equation": "C₂H₂N₃* + H* → triazole", "doubts": ["Some of these results are doubtful; see the notes after them."], "note": "In r²SCAN+rVV10 its top is crossed far faster than this, and the rate is set by the escape of what leaves.", "reaction_energy_with_the_by_product_adsorbed_eV": {"r²SCAN+rVV10": 1.72, "rev-vdW-DF2": 1.67, "optB88-vdW": 1.7, "HSE06-D3(BJ)": 1.74, "ωB97M-V": 1.73, "spread": "0.07 eV (4%)"}, "reaction_energy_with_the_by_product_in_the_gas_eV": {"r²SCAN+rVV10": 3.76, "rev-vdW-DF2": 3.52, "optB88-vdW": 3.67, "HSE06-D3(BJ)": 3.88, "ωB97M-V": 3.84, "spread": "0.36 eV (10%)"}, "vibrations": "calculated", "log10_rate_per_molecule_per_second": {"r²SCAN+rVV10": [-26.1, -17.7, -12.0], "rev-vdW-DF2": [-23.2, -15.4, -10.1], "optB88-vdW": [-24.9, -16.8, -11.3], "HSE06-D3(BJ)": [-27.4, -18.8, -13.0], "ωB97M-V": [-27.0, -18.4, -12.7], "spread": [4.2, 3.4, 2.9]}, "notes_on_the_results": {"doubts": ["A stretch of its way has no located saddle, and a higher one may lie there.", "The layer is crowded, in that its weakest molecule gains 0.5 eV less than a lone one in r²SCAN+rVV10. Any one molecule's loss can relieve that, so a fast loss may only thin the layer."]}}, "loss_by_H₂": {"equation": "C₂H₂N₃* + H₂ → triazole + H*", "doubts": ["Some of these results are doubtful; see the notes after them."], "reaction_energy_with_the_by_product_in_the_gas_eV": {"r²SCAN+rVV10": 0.89, "rev-vdW-DF2": 0.81, "optB88-vdW": 0.95, "HSE06-D3(BJ)": 0.88, "ωB97M-V": 0.93, "spread": "0.14 eV (16%)"}, "vibrations": "calculated", "log10_rate_per_molecule_per_second": {"r²SCAN+rVV10": [-30.3, -23.5, -18.8], "rev-vdW-DF2": [-27.2, -21.0, -16.7], "optB88-vdW": [-27.5, -21.2, -16.9], "HSE06-D3(BJ)": [-30.8, -23.9, -19.2], "ωB97M-V": [-32.4, -25.1, -20.2], "spread": [5.2, 4.1, 3.5]}, "notes_on_the_results": {"doubts": ["The layer is crowded, in that its weakest molecule gains 0.5 eV less than a lone one in r²SCAN+rVV10. Any one molecule's loss can relieve that, so a fast loss may only thin the layer."]}}, "notes_on_the_results": {"doubts": ["By r²SCAN+rVV10 this form wouldn't be taken up in 100 s at 100 Pa and then stay for a second, between 100 and 300 °C, so the layer may not form."]}}}, "precursor_on_a_full_layer": {"TiN(100)": {"cell": "1.78 nm², with 230 atoms in the slab and its layer, 2×2 k-points and a cutoff of 540 eV", "whole_molecule": {"held_by": "no bond or hydrogen bond, going by distances", "shortest_distances_Å": {"its O to an inhibitor's H": 2.38}, "height_of_its_Ru_above_the_undisturbed_layer's_highest_heavy_atom_Å": 2.3, "bader_charge_of_the_bound_molecule_e": -0.13, "binding_energy_eV": {"r²SCAN+rVV10": -0.53, "rev-vdW-DF2": -0.4, "optB88-vdW": -0.54, "spread": "0.14 eV (26%)"}, "vibrations": "estimated", "desorption": {"log10_prefactor_per_second_at_250_C": 15.4, "log10_rate_constant_per_second": {"r²SCAN+rVV10": [10.4, 11.4, 12.0], "rev-vdW-DF2": [12.0, 12.7, 13.1], "optB88-vdW": [10.3, 11.3, 12.0], "spread": [1.7, 1.4, 1.1]}}}, "other_reactions": [{"equation": "[C₂HN₃]H* + RuO₄ → [C₂HN₃]ORuO₂(OH)*, where the inhibitor's group is in square brackets", "r²SCAN+rVV10": {"reaction_energy_eV": -1.98}}]}, "Si₃N₄": {"note": "These take the layer as given, though r²SCAN+rVV10 doesn't show it to stay at 150 or 250 or 350 °C.", "doubts": ["Some of these results are doubtful; see the notes after them."], "not_searched": ["The clean face's reaction N–H* + RuO₄ → N–RuO₃(OH)* wasn't searched here."], "whole_molecule": {"held_by": "no bond or hydrogen bond, going by distances", "shortest_distances_Å": {"its O to the face's Si": 2.8}, "height_of_its_Ru_above_the_undisturbed_layer's_highest_heavy_atom_Å": -0.6, "bader_charge_of_the_bound_molecule_e": -0.09, "binding_energy_eV": {"r²SCAN+rVV10": -0.68, "rev-vdW-DF2": -0.48, "optB88-vdW": -0.68, "HSE06-D3(BJ)": -0.64, "spread": "0.20 eV (29%)"}, "vibrations": "estimated", "desorption": {"log10_prefactor_per_second_at_250_C": 15.4, "log10_rate_constant_per_second": {"r²SCAN+rVV10": [8.6, 9.9, 10.8], "rev-vdW-DF2": [11.0, 11.8, 12.4], "optB88-vdW": [8.6, 9.9, 10.8], "HSE06-D3(BJ)": [9.1, 10.4, 11.1], "spread": [2.4, 1.9, 1.6]}}}, "fastest_reaction_by_r²SCAN+rVV10_at_250_C": {"equation": "[C₂HN₃]H* + RuO₄ → [C₂HN₃]ORuO₂(OH)*, where the inhibitor's group is in square brackets", "sort": "an attack at a C–H bond of the inhibitor's, whose carbon is bonded to N", "lengths_at_its_top_Å": {"C–H, parting": 1.17, "H–O, forming": 1.5, "C–O, forming": 1.77}, "reaction_energy_eV": {"r²SCAN+rVV10": -1.64, "rev-vdW-DF2": -1.3, "optB88-vdW": -1.41, "HSE06-D3(BJ)": -2.45, "spread": "1.15 eV (70%)"}, "vibrations": "calculated and estimated", "log10_prefactor_per_second_at_250_C": 11.7}, "notes_on_the_results": {"doubts": ["D3's coefficients for Ru switch near these structures, by a step of about 0.12 eV for each such atom, so HSE06-D3(BJ)'s values are less sure."]}}}, "precursor_on_a_layer_with_one_molecule_missing": {"TiN(100)": {"cell": "1.78 nm², with 223 atoms in the slab and its layer, 2×2 k-points and a cutoff of 540 eV", "not_searched": ["No further reaction was searched, since in the learned potential the precursor reacts freely with the face itself."], "whole_molecule": {"held_by": "bonding of its O to the face's Ti", "shortest_distances_Å": {"its O to the face's Ti": 1.76}, "height_of_its_Ru_above_the_undisturbed_layer's_highest_heavy_atom_Å": -1.1, "bader_charge_of_the_bound_molecule_e": -1.98, "binding_energy_eV": {"r²SCAN+rVV10": -5.55, "rev-vdW-DF2": -4.32, "optB88-vdW": -4.82, "spread": "1.23 eV (22%)"}, "vibrations": "estimated", "desorption": {"log10_prefactor_per_second_at_250_C": 17.8, "log10_rate_constant_per_second": {"r²SCAN+rVV10": [-48.1, -35.5, -26.9], "rev-vdW-DF2": [-33.3, -23.5, -16.9], "optB88-vdW": [-39.3, -28.4, -21.0], "spread": [14.8, 12.0, 10.0]}}}}, "Si₃N₄": {"note": "These take the layer as given, though r²SCAN+rVV10 doesn't show it to stay at 150 or 250 or 350 °C.", "doubts": ["Some of these results are doubtful; see the notes after them."], "not_searched": ["The clean face's reaction N–H* + RuO₄ → N–RuO₃(OH)* wasn't searched here."], "whole_molecule": {"held_by": "hydrogen bonding of its O to the face's H", "shortest_distances_Å": {"its O to the face's H": 2.11}, "height_of_its_Ru_above_the_undisturbed_layer's_highest_heavy_atom_Å": -0.7, "bader_charge_of_the_bound_molecule_e": -0.15, "binding_energy_eV": {"r²SCAN+rVV10": -0.63, "rev-vdW-DF2": -0.52, "optB88-vdW": -0.71, "HSE06-D3(BJ)": -0.62, "spread": "0.19 eV (30%)"}, "vibrations": "estimated", "desorption": {"log10_prefactor_per_second_at_250_C": 15.4, "log10_rate_constant_per_second": {"r²SCAN+rVV10": [9.2, 10.4, 11.2], "rev-vdW-DF2": [10.6, 11.5, 12.1], "optB88-vdW": [8.3, 9.7, 10.6], "HSE06-D3(BJ)": [9.3, 10.5, 11.3], "spread": [2.3, 1.8, 1.5]}}}, "fastest_reaction_by_r²SCAN+rVV10_at_250_C": {"equation": "[C₂HN₃]H* + RuO₄ → [C₂HN₃]ORuO₂(OH)*, where the inhibitor's group is in square brackets", "sort": "an attack at a C–H bond of the inhibitor's, whose carbon is bonded to N", "lengths_at_its_top_Å": {"C–H, parting": 1.18, "H–O, forming": 1.5, "C–O, forming": 1.66}, "reaction_energy_eV": {"r²SCAN+rVV10": -1.54, "rev-vdW-DF2": -1.19, "optB88-vdW": -1.3, "HSE06-D3(BJ)": -2.36, "spread": "1.17 eV (76%)"}, "vibrations": "calculated and estimated", "log10_prefactor_per_second_at_250_C": 11.9}, "notes_on_the_results": {"doubts": ["D3's coefficients for Ru switch near these structures, by a step of about 0.10 eV for each such atom, so HSE06-D3(BJ)'s values are less sure."]}}}, "comparison": {"about": "These are calculated steps on ideal slabs, and no forecast of whether or where a film grows, even where the methods agree. A rule that we built on such steps called 22 of 50 published cases of selective deposition rightly (44%), where always saying “no selectivity” gets 25. What follows comes from the same states as the rates above. The precursor's uptake is how often an empty site gains it for at least a second. Where the bound molecule stays that long, every collision is assumed to count, less any that a calculated saddle before that state turns back. Otherwise it's the collisions times the chance of its likeliest reaction that leaves its central atom there. It has a range where a product can fall back or carry that atom off, or where the whole molecule, if it ignored its neighbours, would fill most sites but leaves within a second, as the further step that uses that state up takes a second or no time. Where r²SCAN+rVV10 has a by-product leave within that second, its calculated exit is the further step, and gives no range. By our own criterion the inhibitor stays where a lone molecule takes the layer's form within 100 s at 100 Pa, and then can't return to the gas within a second. A form that loses an H to a metal, or an acidic one to a bare metallic nitride's N or a metal's adsorbed O (whose hop to the metal is assumed), stays instead unless it's over 0.2 eV uphill in free energy, with that H adsorbed or gone as H₂ at 0.1 Pa, and always where we lack the H's energy. The layer is then taken to be complete, unless heat removes one of its molecules, or takes one over the top of a scission on a metal (other than a β hydrogen's), within a second, which may only thin it, and the precursor then has no rate. Nor has it where a form that wouldn't last crosses such a top, or loses one of two fragments other than H, sooner than it returns to the gas. Otherwise, where no form stays the surface is taken to be clean, though a few molecules may still break there, and where only another form does, whose layer wasn't calculated, the precursor has no rate. A layer is full by our own cut-off on what a further molecule gains, and a missing molecule's site is as it was before the inhibitor came. Further bonds, cross-links and reactions of a molecule's leftover ligands are left out, and only a few sorts of loss were searched. A form that has given off a by-product is assumed not to return, though on a hydroxylated oxide it might, by taking a neighbouring OH's proton.", "the_inhibitor's_fate": {"TiN(100)": {"note": "These leave out its decomposition, which has no calculated rate.", "r²SCAN+rVV10": ["stays unless it decomposes", "stays unless it decomposes", "stays unless it decomposes"], "rev-vdW-DF2": ["stays unless it decomposes", "stays unless it decomposes", "stays unless it decomposes"], "optB88-vdW": ["stays unless it decomposes", "stays unless it decomposes", "stays unless it decomposes"]}, "Si₃N₄": {"r²SCAN+rVV10": ["reacts too slowly to stay", "reacts too slowly to stay", "reacts too slowly to stay"], "rev-vdW-DF2": ["reacts too slowly to stay", "reacts too slowly to stay", "reacts too slowly to stay"], "optB88-vdW": ["reacts too slowly to stay", "reacts too slowly to stay", "stays"], "HSE06-D3(BJ)": ["reacts too slowly to stay", "reacts too slowly to stay", "reacts too slowly to stay"], "ωB97M-V": ["reacts too slowly to stay", "reacts too slowly to stay", "reacts too slowly to stay"]}}, "log10_of_the_precursor's_uptake_on_TiN(100)_over_that_on_Si₃N₄": {"without the inhibitor": {"r²SCAN+rVV10": ["7.5 to 10.4", "6.9 to 9.2", "6.4 to 8.4"], "rev-vdW-DF2": [9.5, 9.0, "7.8 to 10.1"], "optB88-vdW": [7.9, 7.3, "6.7 to 8.4"], "spread": [2.5, 2.1, 1.7]}}, "at_250_C": {"the inhibitor": "By r²SCAN+rVV10, on TiN(100) the inhibitor stays unless it decomposes, and on Si₃N₄ it reacts too slowly to stay. On TiN(100) the layer's form lasts only if the H that it loses is carried off. On TiN(100) no rate is given for the layer's loss by heat. On Si₃N₄ the inhibitor would react in about 10^3.6 s, so a longer dose or a slightly lower barrier would leave some of it.", "without the inhibitor": "By r²SCAN+rVV10, on TiN(100) the precursor binds by 8.8 eV and stays, and is assumed to be taken up at every collision, which is an upper limit, as any barrier on its way in is left out. On TiN(100) its bound state already has a bond far longer than in the gas, and so is partly reacted. On Si₃N₄ the precursor is taken up by reacting (RuO₄ → RuO₄*, with new covalent bonds), at about 10^-5 s⁻¹, or at about 10^-3 s⁻¹ if the product of another path (N–H* + RuO₄ → N–RuO₃(OH)*), which can fall back, is used up at once. Its calculated uptake is at least tenfold faster on TiN(100) by all 3 methods."}}, "run_times": {"about": "Measured hours of all the calculations that this pair draws on, most of which other records share. A card is a GPU.", "programs": ["dft", "dft", "PET-MAD-S 1.6.0", "dft-python", "simple-dftd3 1.7"], "r²SCAN+rVV10": {"core_hours": 1414.01}, "rev-vdW-DF2": {"core_hours": 160.34}, "optB88-vdW": {"core_hours": 188.03}, "HSE06-D3(BJ)": {"core_hours": 45.65, "card_hours": 0.09}, "ωB97M-V": {"core_hours": 63.23, "card_hours": 0.03}, "searches, and other runs": {"core_hours": 632.91, "card_hours": 0.27}}}